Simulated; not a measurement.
{"formula": "MnRu5Al6", "space_group": "Cmmm", "property": "electric field gradients and quadrupole couplings", "method": {"name": "r²SCAN", "program": "dft", "known_error": "In our tests on 74 crystals, none a known magnet or with a U, 83 quadrupole couplings lay typically 10% from the measured ones, but small ones can be far off, and in four salts with nearly degenerate d orbitals Fe's Mössbauer splittings were mostly 1.6 to 3 times too large."}, "notes": ["The gradients are for atoms at rest. Vzz is the tensor's principal value of largest size. A coupling is the size of eQVzz/h, for the isotope's tabulated quadrupole moment Q (Stone, IAEA, INDC(NDS)-0833, 2021). A site's number counts its element's sites in the structure's order.", "The gradients are those of the magnetic state, whose order, uneven filling of the orbitals or slight distortion can give a site a gradient or an asymmetry that the structure's symmetry forbids. Where it makes a site's atoms differ, the largest is given. An NQR line leaves out the hyperfine field of that order, which would split it.", "The remaining notes are on the crystal's structure and ground state.", "r²SCAN can give a metal moments that are too large, or that the real one lacks, and can choose the wrong order."], "caution": "Some of these results are doubtful; see the notes after them.", "structure": {"cell": {"a": 4.204, "b": 12.682, "c": 6.03}, "sites": [["Mn", "2a", 0, 0, 0], ["Ru", "2d", 0, 0, 0.5], ["Ru", "4i", 0, 0.3418, 0], ["Ru", "4j", 0, 0.3353, 0.5], ["Al", "4l", 0, 0.5, 0.2652], ["Al", "8n", 0, 0.1726, 0.2564]], "relaxed_in": "r²SCAN", "starting_structure": "a calculated one from the Alexandria database"}, "values": {"sites": {"Mn": {"Vzz_1e21_V_per_m2": 1.82, "asymmetry": 0.19, "isotope": "55Mn", "quadrupole_coupling_size_MHz": 14.5, "highest_NQR_line_MHz": 4.32}, "Ru1": {"Vzz_1e21_V_per_m2": 6.24, "asymmetry": 0.3, "isotope": "101Ru", "quadrupole_coupling_size_MHz": 69.4, "highest_NQR_line_MHz": 20.5}, "Ru2": {"Vzz_1e21_V_per_m2": -3.71, "asymmetry": 0.04, "isotope": "101Ru", "quadrupole_coupling_size_MHz": 41.2, "highest_NQR_line_MHz": 12.4}, "Ru3": {"Vzz_1e21_V_per_m2": -0.68, "asymmetry": 0.91, "isotope": "101Ru", "quadrupole_coupling_size_MHz": 7.56, "highest_NQR_line_MHz": 2.03}, "Al1": {"Vzz_1e21_V_per_m2": 0.96, "asymmetry": 0.64, "Vzz_axis": "along a", "isotope": "27Al", "quadrupole_coupling_size_MHz": 3.4, "highest_NQR_line_MHz": 0.956}, "Al2": {"Vzz_1e21_V_per_m2": -0.51, "asymmetry": 0.83, "Vzz_axis": "along a", "isotope": "27Al", "quadrupole_coupling_size_MHz": 1.8, "highest_NQR_line_MHz": 0.49}}}, "ground_state": {"method": "r²SCAN", "program": "dft", "energy_above_hull_meV_per_atom": 14, "magnetic_order": "antiferromagnetic"}, "notes_on_the_results": {"notes": ["By Löwdin's projections, Al1's p orbital along the axis of Vzz holds 0.73 electrons, and the two across it 0.74 each on average; Al2's p orbital along the axis of Vzz holds 0.72 electrons, and the two across it 0.72 each on average. These counts move charge from anions to cations, so they compare only between sites with like neighbours, and to about 0.03 electron. In our tests an imbalance of under 0.2 electron followed the gradient poorly.", "At Mn, Ru1, Ru2 and Ru3, a coarser mesh of k-points may change the gradient by up to a quarter, or by 0.04 × 10²¹ V/m² where it is small.", "Where the asymmetry is near 1, Vzz's sign and axis say little.", "The remaining notes are on the crystal's structure and ground state.", "The crystal lies 14 meV per atom above another structure of this formula, one built by analogy with a form of FeRu₅Al₆, in space group Immm."]}, "run_times": {"this_property": ["r²SCAN single point with electric field gradients, 2 runs (24 atoms, spin-polarised): 50 s (288 k-points) and 72 s (576 k-points) on 16 vCPUs (AMD EPYC).", "r²SCAN single point (24 atoms, 288 k-points, spin-polarised): 62 s on 16 vCPUs (AMD EPYC).", "Together these used 49 vCPU-minutes."]}}